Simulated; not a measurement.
{"formula": "TlCaSCl", "space_group": "R3m", "property": "refractive index and optical absorption", "method": {"name": "r²SCAN+rVV10 by independent particles, moved to HSE06's gap, without excitons, local fields, phonons or spin–orbit coupling", "program": "dft", "known_error": "In our tests on 54 crystals with direct gaps over 1.2 eV, it missed the refractive index measured below the gap by 3% on average, while Abbe numbers were about a quarter too high, and absorption near the edge was often only half the measured."}, "notes": ["Local fields would lower the index and the absorption most for light polarised perpendicular to its layers. In our tests on four layered semiconductors, that index less the one within the layers was 0.2 to 0.6 too high, so a large birefringence may be half the real one, and a small one many times too small or of the wrong sign. If p, d or f levels of Tl form a band edge, spin–orbit coupling mixes them, which can shrink the spread between polarisations.", "The onsets share the error of HSE06's gap. In our tests on 150 semiconductors to which it gave 1 to 4 eV, HSE06 missed the measured gap by 0.3 eV on average, and was up to about 1 eV too narrow in ionic ones.", "In our tests on five halides of Tl or Pb, HSE06's gap with the coupling was 0.4 to 1.0 eV narrower than the measured one.", "Coordinates of k are in the reciprocal axes of the conventional cell.", "The remaining notes are on the crystal's structure and ground state.", "Without spin–orbit coupling, the gap in r²SCAN+rVV10 of a halide of Tl or Pb is typically about 10% too narrow.", "With spin–orbit coupling a gap in r²SCAN+rVV10 is usually too narrow, so it needn't be nearer the real one than the gap without."], "caution": "Some of these results are doubtful; see the notes after them.", "values": {"refractive_index_at_long_wavelengths": 2.19, "electronic_permittivity": 4.78, "refractive_index_at_589_nm": 2.3, "refractive_index_at_589_nm_by_polarisation": {"across c": 2.3, "along c": 2.29}, "birefringence_at_long_wavelengths": 0.001, "birefringence_at_589_nm": 0.011, "abbe_number": 15, "onset_of_direct_absorption_at_1_per_μm_eV": 3.96, "onset_above_band_gap_eV": 0.69, "onset_of_direct_absorption_at_10_per_μm_eV": 4.02, "direct_absorption_at_589_nm_per_μm": 0, "efficiency_of_an_ideal_solar_cell_0.5_μm_thick_by_direct_absorption_percent": 0.1}, "structure": {"cell": {"a": 4.041, "c": 23.308}, "sites": [["Tl", "3a", 0, 0, 0], ["Ca", "3a", 0, 0, 0.1887], ["S", "3a", 0, 0, 0.5868], ["Cl", "3a", 0, 0, 0.7892]], "relaxed_in": "r²SCAN+rVV10", "starting_structure": "a calculated one from the Alexandria database"}, "ground_state": {"method": "r²SCAN+rVV10", "program": "dft", "energy_above_hull_meV_per_atom": 20, "magnetic_order": "none"}, "notes_on_the_results": {"notes": ["Every transition is moved up by 0.37 eV, which makes the least direct gap 3.85 eV, as in HSE06. The band gap in HSE06 is 3.27 eV, and without phonons nothing is absorbed between the two.", "The transition across r²SCAN+rVV10's least direct gap, at the zone-boundary point k = (0, 0, 1.5), is allowed: its Kane energy 2|p|²/m is 2.41 eV, as a mean over polarisations (0.00 across c and 7.2 along c).", "Some polarisation reaches 1 per μm at 3.88 eV, and at 3.97 eV all of them do, a spread of 0.09 eV. By axis, it is first reached at 3.97 eV across c and 3.88 eV along c.", "Up to 11 eV, the mean ε₂, smoothed by 0.1 eV, has 5 peaks, of which the lowest in energy and the most prominent are 4.8 at 4.3 eV, 11 at 5.4 eV, 8.6 at 6.3 eV and 3.5 at 8.1 eV.", "Spin–orbit coupling, which is left out, narrows the least direct gap by 0.12 eV, and may move the onsets by as much."]}, "run_times": {"this_property": ["HSE06 single point with band energies (4 atoms, 100 k-points, bands at 3 k-points): 8 s on 16 vCPUs (AMD EPYC).", "r²SCAN+rVV10 single point with independent-particle optics (4 atoms, 196 k-points, 44 bands, k·p interpolation between the k-points): 16 s on 4 vCPUs (AMD EPYC).", "r²SCAN+rVV10 single point with independent-particle optics (4 atoms, 196 k-points, 1 k-point for the optics, 15 empty bands): 12 s on 4 vCPUs (AMD EPYC).", "Together these used 4.0 vCPU-minutes."]}}